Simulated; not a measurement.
{"formula": "C15H11N5O", "space_group": "P-1", "property": "electric field gradients and quadrupole couplings", "method": {"name": "r²SCAN+rVV10", "program": "dft", "known_error": "In our tests on 74 crystals, 83 quadrupole couplings of various elements lay typically 10% from the measured ones, and within 25% four times in five, though small ones can be far off."}, "notes": ["The gradients are for atoms at rest. Vzz is the tensor's principal value of largest size. A coupling is the size of eQVzz/h, for the isotope's tabulated quadrupole moment Q (Stone, IAEA, INDC(NDS)-0833, 2021). A site's number counts its element's sites in the structure's order.", "Our tests had no ²H, and no ¹⁴N in a molecule. Where water or a CH₃, NH₃ or NH₄ group turns, a measured coupling is an average, and can be far smaller.", "The remaining notes are on the crystal's structure and ground state.", "In a crystal of molecules, the gap in r²SCAN+rVV10 was typically 35 to 45% narrower than by G₀W₀ in our tests."], "caution": "Some of these results are doubtful; see the notes after them.", "structure": {"cell": {"a": 5.66, "b": 9.916, "c": 11.371, "alpha": 89.61, "beta": 101.1, "gamma": 103.12}, "sites": [["C", "2i", 0.01, 0.151, 0.1337], ["C", "2i", 0.0547, 0.667, 0.439], ["C", "2i", 0.0939, 0.8762, 0.6099], ["C", "2i", 0.1204, 0.9936, 0.6985], ["C", "2i", 0.122, 0.2277, 0.4188], ["C", "2i", 0.1406, 0.3323, 0.5032], ["C", "2i", 0.1835, 0.365, 0.9584], ["C", "2i", 0.2012, 0.1559, 0.0731], ["C", "2i", 0.2707, 0.7702, 0.468], ["C", "2i", 0.2745, 0.454, 0.872], ["C", "2i", 0.2814, 0.2507, 0.9832], ["C", "2i", 0.2912, 0.873, 0.5543], ["C", "2i", 0.4404, 0.6918, 0.1608], ["C", "2i", 0.4622, 0.427, 0.8131], ["C", "2i", 0.4684, 0.2235, 0.9229], ["H", "2i", 0.0412, 0.5843, 0.3743], ["H", "2i", 0.0452, 0.387, 0.0046], ["H", "2i", 0.0548, 0.0806, 0.6549], ["H", "2i", 0.1245, 0.7871, 0.8685], ["H", "2i", 0.2751, 0.2294, 0.374], ["H", "2i", 0.3077, 0.414, 0.5233], ["H", "2i", 0.3144, 0.0302, 0.7415], ["H", "2i", 0.3013, 0.7153, 0.2057], ["H", "2i", 0.4258, 0.7696, 0.425], ["H", "2i", 0.4626, 0.9506, 0.5808], ["H", "2i", 0.4653, 0.8697, 0.0554], ["O", "2i", 0.3642, 0.6133, 0.7502], ["N", "2i", 0.0245, 0.0476, 0.2093], ["N", "2i", 0.2138, 0.9899, 0.1985], ["N", "2i", 0.2163, 0.5699, 0.832], ["N", "2i", 0.3198, 0.055, 0.1157], ["N", "2i", 0.4851, 0.4734, 0.2616]], "relaxed_in": "r²SCAN+rVV10", "starting_structure": "a measured one from the Crystallography Open Database"}, "values": {"sites": {"C1": {"Vzz_1e21_V_per_m2": -2.51, "asymmetry": 0.15}, "C2": {"Vzz_1e21_V_per_m2": 2.93, "asymmetry": 0.13}, "C3": {"Vzz_1e21_V_per_m2": 2.47, "asymmetry": 0.7}, "C4": {"Vzz_1e21_V_per_m2": 3.72, "asymmetry": 0.31}, "C5": {"Vzz_1e21_V_per_m2": 2.86, "asymmetry": 0.09}, "C6": {"Vzz_1e21_V_per_m2": 3.12, "asymmetry": 0.07}, "C7": {"Vzz_1e21_V_per_m2": 1.92, "asymmetry": 0.51}, "C8": {"Vzz_1e21_V_per_m2": -1.31, "asymmetry": 0.44}, "C9": {"Vzz_1e21_V_per_m2": 2.98, "asymmetry": 0.14}, "C10": {"Vzz_1e21_V_per_m2": 2.22, "asymmetry": 0.85}, "C11": {"Vzz_1e21_V_per_m2": 2.87, "asymmetry": 0.33}, "C12": {"Vzz_1e21_V_per_m2": 2.76, "asymmetry": 0.12}, "C13": {"Vzz_1e21_V_per_m2": 2.57, "asymmetry": 0.53}, "C14": {"Vzz_1e21_V_per_m2": 2.17, "asymmetry": 0.88}, "C15": {"Vzz_1e21_V_per_m2": 3.44, "asymmetry": 0.4}, "H1": {"Vzz_1e21_V_per_m2": 2.86, "asymmetry": 0.06, "isotope": "2H", "quadrupole_coupling_size_MHz": 0.198, "highest_NQR_line_MHz": 0.151}, "H2": {"Vzz_1e21_V_per_m2": 2.85, "asymmetry": 0.09, "isotope": "2H", "quadrupole_coupling_size_MHz": 0.197, "highest_NQR_line_MHz": 0.152}, "H3": {"Vzz_1e21_V_per_m2": 2.63, "asymmetry": 0.07, "isotope": "2H", "quadrupole_coupling_size_MHz": 0.182, "highest_NQR_line_MHz": 0.14}, "H4": {"Vzz_1e21_V_per_m2": 2.85, "asymmetry": 0.09, "isotope": "2H", "quadrupole_coupling_size_MHz": 0.197, "highest_NQR_line_MHz": 0.152}, "H5": {"Vzz_1e21_V_per_m2": 2.86, "asymmetry": 0.07, "isotope": "2H", "quadrupole_coupling_size_MHz": 0.197, "highest_NQR_line_MHz": 0.151}, "H6": {"Vzz_1e21_V_per_m2": 2.87, "asymmetry": 0.05, "isotope": "2H", "quadrupole_coupling_size_MHz": 0.198, "highest_NQR_line_MHz": 0.151}, "H7": {"Vzz_1e21_V_per_m2": 2.65, "asymmetry": 0.08, "isotope": "2H", "quadrupole_coupling_size_MHz": 0.183, "highest_NQR_line_MHz": 0.141}, "H8": {"Vzz_1e21_V_per_m2": 2.85, "asymmetry": 0.05, "isotope": "2H", "quadrupole_coupling_size_MHz": 0.197, "highest_NQR_line_MHz": 0.15}, "H9": {"Vzz_1e21_V_per_m2": 2.88, "asymmetry": 0.06, "isotope": "2H", "quadrupole_coupling_size_MHz": 0.199, "highest_NQR_line_MHz": 0.152}, "H10": {"Vzz_1e21_V_per_m2": 2.83, "asymmetry": 0.07, "isotope": "2H", "quadrupole_coupling_size_MHz": 0.196, "highest_NQR_line_MHz": 0.15}, "H11": {"Vzz_1e21_V_per_m2": 2.68, "asymmetry": 0.05, "isotope": "2H", "quadrupole_coupling_size_MHz": 0.185, "highest_NQR_line_MHz": 0.141}, "O": {"Vzz_1e21_V_per_m2": 19.1, "asymmetry": 0.23, "isotope": "17O", "quadrupole_coupling_size_MHz": 11.8, "highest_NQR_line_MHz": 3.52}, "N1": {"Vzz_1e21_V_per_m2": -4.88, "asymmetry": 0.64, "Vzz_axis": "at 86° to its shortest bond (to C)", "isotope": "14N", "quadrupole_coupling_size_MHz": 2.41, "highest_NQR_line_MHz": 2.2}, "N2": {"Vzz_1e21_V_per_m2": -8.28, "asymmetry": 0.91, "Vzz_axis": "at 45° to its shortest bond (to N)", "isotope": "14N", "quadrupole_coupling_size_MHz": 4.09, "highest_NQR_line_MHz": 4.0}, "N3": {"Vzz_1e21_V_per_m2": 10.2, "asymmetry": 0.94, "Vzz_axis": "at 63° to its shortest bond (to C)", "isotope": "14N", "quadrupole_coupling_size_MHz": 5.03, "highest_NQR_line_MHz": 4.95}, "N4": {"Vzz_1e21_V_per_m2": -9.17, "asymmetry": 0.22, "Vzz_axis": "at 65° to its shortest bond (to N)", "isotope": "14N", "quadrupole_coupling_size_MHz": 4.53, "highest_NQR_line_MHz": 3.65}, "N5": {"Vzz_1e21_V_per_m2": -10.4, "asymmetry": 0.89, "Vzz_axis": "at 27° to its shortest bond (to C)", "isotope": "14N", "quadrupole_coupling_size_MHz": 5.16, "highest_NQR_line_MHz": 5.02}}}, "ground_state": {"method": "r²SCAN+rVV10", "program": "dft", "energy_above_hull_meV_per_atom": 336, "magnetic_order": "none"}, "notes_on_the_results": {"notes": ["By Löwdin's projections, N3's p orbital along the axis of Vzz holds 0.88 electrons, and the two across it 1.37 each on average; N4's p orbital along the axis of Vzz holds 1.54 electrons, and the two across it 1.10 each on average; N5's p orbital along the axis of Vzz holds 1.51 electrons, and the two across it 1.03 each on average. These counts move charge from anions to cations, so they compare only between sites with like neighbours, and to about 0.03 electron. In our tests such counts followed large changes of a gradient, but not always those of about 10%.", "Where the asymmetry is near 1, Vzz's sign and axis say little."]}, "run_times": {"this_property": ["r²SCAN+rVV10 single point with electric field gradients (64 atoms, 72 k-points): 40 s on 16 vCPUs (Intel Xeon).", "r²SCAN+rVV10 single point (64 atoms, 72 k-points): 68 s on 16 vCPUs (Intel Xeon).", "Together these used 29 vCPU-minutes."]}}